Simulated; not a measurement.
{"formula": "Y2Se2S", "space_group": "C2/m", "property": "band gap", "method": {"name": "HSE06, without phonons or spin–orbit coupling, but for the values that name the coupling", "program": "dft", "known_error": "In our tests on 150 semiconductors to which it gave 1 to 4 eV, HSE06 missed the measured gap by 0.3 eV on average, and was up to about 1 eV too narrow in ionic ones."}, "notes": ["In our tests on 16 gaps under 4 eV, HSE06 with the coupling was 0.2 eV narrower than measured on average, and it can be 1 eV narrower in an ionic crystal.", "Coordinates of k are in the reciprocal axes of the conventional cell."], "structure": {"cell": {"a": 12.86, "b": 5.709, "c": 8.277, "beta": 112.2}, "sites": [["Y", "4i", 0.0141, 0, 0.2811], ["Y", "4i", 0.3268, 0, 0.9033], ["Se", "4i", 0.1648, 0, 0.0754], ["Se", "4i", 0.4904, 0, 0.7583], ["S", "4i", 0.1523, 0, 0.6073]], "relaxed_in": "r²SCAN+rVV10", "starting_structure": "a calculated one from the Alexandria database"}, "values": {"band_gap_eV": 2.24, "gap_type": "indirect", "valence_top_at": "Γ", "conduction_bottom_at": "zone-boundary point k = (1, 0, 0)", "least_direct_gap_eV": 2.57, "least_direct_gap_at": "zone-boundary point k = (1, 0, 0)", "band_gap_with_spin_orbit_eV": 2.17}, "ground_state": {"method": "r²SCAN+rVV10", "program": "dft", "energy_above_hull_meV_per_atom": 73, "band_gap_eV": 1.78, "magnetic_order": "none"}, "notes_on_the_results": {"notes": ["The gap with spin–orbit coupling is HSE06's, less the 0.07 eV that the coupling takes from the gap in r²SCAN on this structure.", "The remaining notes are on the crystal's structure and ground state.", "The crystal lies 73 meV per atom above another structure of this formula, one built by analogy with a form of Sm₂Se₂S, in space group Cmcm."]}, "run_times": {"this_property": ["HSE06 single point with band energies (10 atoms, 36 k-points, bands at 4 k-points): 14 s on 16 vCPUs (AMD EPYC).", "r²SCAN single point, 2 runs (10 atoms): 6 s (36 k-points) and 26 s (180 k-points) on 4 vCPUs.", "r²SCAN single point with band energies (10 atoms, 36 k-points, bands at 86 k-points): 12 s on 16 vCPUs (AMD EPYC).", "r²SCAN single point with band energies (10 atoms, 36 k-points, bands at 33 k-points): 18 s on 4 vCPUs (Intel Xeon).", "r²SCAN+SOC single point with band energies (10 atoms, 36 k-points, with a search for the band edges over many further k-points): 12 s on 16 vCPUs (AMD EPYC).", "Together these used 13 vCPU-minutes.", "Of these, the runs added for a study of the band edges with spin–orbit coupling (methods run: r²SCAN, r²SCAN+SOC) used 9.7 vCPU-minutes.", "A calculation may also rest on runs that weren't added for it."]}}